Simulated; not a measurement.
{"formula": "FePd4", "space_group": "I4/m", "property": "Bader charges", "method": {"name": "r²SCAN, with Bader's analysis of the density", "program": "our DFT code", "known_error": "In our tests on over 100 crystals, our DFT code's and VASP's mean charges of an element differed by 0.01 e in the median, and by about 0.3 e at most, in perchlorates, where our DFT code's match a calculation with all the electrons."}, "notes": ["A Bader charge is not an oxidation state: in a salt it's usually smaller, and in an alloy it also counts how the atoms share the space.", "Our own script averages the atoms' charges, and gives any maximum of the density on a bond between two like atoms of a non-metal or metalloid to those atoms.", "Electrons between the atoms, as in an electride, count as an atom's unless the density has a maximum there.", "The remaining notes are on the crystal's structure and ground state.", "r²SCAN puts the magnetic metals Cr, Fe and Co too low in energy beside many of their compounds, so one that has been made can seem unstable, most of all where that element is among its competing phases.", "r²SCAN can give a metal moments that are too large, or that the real one lacks, and can choose the wrong order."], "values": {"mean_charges_e": {"Fe": 0.84, "Pd": -0.21}, "mean_basin_volumes_Å3": {"Fe": 10.8, "Pd": 15.4}}, "structure": {"cell": {"a": 6.123, "c": 3.874}, "sites": [["Fe", "2a", 0, 0, 0], ["Pd", "8h", 0.2029, 0.3989, 0]], "relaxed_in": "r²SCAN", "starting_structure": "a calculated one, made by putting other elements into a structure from the Materials Project or the Crystallography Open Database and relaxing it with the learned potential PET-OMat"}, "ground_state": {"method": "r²SCAN", "program": "our DFT code", "energy_above_hull_meV_per_atom": 26, "magnetic_order": "ferromagnetic"}, "run_times": {"this_property": ["Our DFT code, r²SCAN single point with Bader charges (5 atoms, 1,280 k-points, spin-polarised): 43 s on 4 vCPUs (AMD EPYC)."]}}